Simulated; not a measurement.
{"formula": "Ba9Sn3N2", "space_group": "P-3m1", "property": "orbital make-up of the electronic states", "method": {"name": "r²SCAN, with Löwdin's projections of the states", "program": "our DFT code", "known_error": "In our tests on 61 crystals, our DFT code and VASP agreed within 0.05 eV on a centre and 1 point on a share nine times in ten, but another choice of orbitals often changes a share by 10 to 60% of itself, and typically moves a centre by 0.1 eV, or by 0.3 for an early metal's d and 0.7 for a metal's p."}, "notes": ["Our DFT code projects the states on free atoms' orbitals, made orthogonal by Löwdin's method, and our own script averages over energy, so counts and shares are approximate.", "A shell's centre is the mean energy of the middle 80% of its filled states, over all its element's atoms, and its marks are the means around their 10% and 90% points. Its count includes its share of the bonds, so a formally empty shell has one too.", "What a shell has below the lowest energy that is counted, as in the 2s bands of N, O and F, is left out, so its count can be short.", "Energies are from the Fermi level, and states are counted down to −12 eV, or −17 for Ba 5p and Sn 5s. A shell may have gaps between its marks, so its centre is a mean and needn't be a level. Weight in a distant band can pull a mark far out, and the centre too.", "Densities of states are of both spins, and are converged to about 5%, except beside narrow peaks and in dips. Those at the Fermi level are averaged over about 0.1 eV, so beside a steep edge they take in its tail.", "The rest of the states lies in shells that aren't named, such as most elements' outer s, or in no orbital, as between the atoms. Most metals' empty p shells aren't projected on, so their neighbours' counts and shares take in part of that weight.", "The empty d shell of Ba is projected on for the shares, and not for the counts.", "The d shell of Ba is wide enough to take in part of the neighbours' states, so its weight at the Fermi level can be too high.", "These states are calculated without spin–orbit coupling, which would split Ba 5p and Sn 5p."], "caution": "The crystal's structure or ground state is in some doubt; see the notes after the results.", "values": {"filled_shells": {"Ba 5p": {"electrons_per_atom": 6.0, "centre_eV": -14.09, "lower_mark_eV": -14.8, "upper_mark_eV": -13.4}, "Sn 5s": {"electrons_per_atom": 1.7, "centre_eV": -6.23, "lower_mark_eV": -6.4, "upper_mark_eV": -6.1}, "Sn 5p": {"electrons_per_atom": 4.2, "centre_eV": -0.88, "lower_mark_eV": -1.5, "upper_mark_eV": -0.4}, "N 2p": {"electrons_per_atom": 4.7, "centre_eV": -2.3, "lower_mark_eV": -2.8, "upper_mark_eV": -1.9}}, "states_at_the_fermi_level_per_eV_per_atom": 0.17, "mean_states_per_eV_per_atom_in_ranges_from_the_fermi_level": {"−1.5 to 0 eV": 0.77, "−0.3 to 0 eV": 0.12, "0 to 0.3 eV": 0.47, "0 to 1.5 eV": 0.63}, "shares_at_the_fermi_level_percent": {"Ba 5d": 50, "Sn 5p": 12, "N 2p": 8, "the rest": 30}, "states_at_the_fermi_level_per_eV_per_atom_of_its_element": {"Ba 5d": 0.13, "Sn 5s": 0.002, "Sn 5p": 0.091, "N 2p": 0.098}}, "structure": {"cell": {"a": 7.828, "c": 9.646}, "sites": [["Ba", "3e", 0.5, 0, 0], ["Ba", "6i", 0.1748, 0.8252, 0.3229], ["Sn", "1a", 0, 0, 0], ["Sn", "2d", "1/3", "2/3", 0.665], ["N", "2d", "1/3", "2/3", 0.1831]], "relaxed_in": "r²SCAN", "starting_structure": "a calculated one from the Alexandria database"}, "ground_state": {"method": "r²SCAN", "program": "our DFT code", "energy_above_hull_meV_per_atom": 0, "magnetic_order": "none"}, "notes_on_the_results": {"notes": ["Within 1.5 eV of the Fermi level the density of states, per eV and atom and averaged over about 0.1 eV, is highest (1.37) at −0.55 eV. It stays above half of that from −1.23 to −0.38 eV. Within 1.5 eV of the Fermi level it is lowest (0.10) at −0.10 eV.", "The remaining notes are on the crystal's structure and ground state.", "The ground state's bands, in r²SCAN, touch or overlap only slightly, and that functional can close a real gap."]}, "run_times": {"this_property": ["Our DFT code, r²SCAN single point with density of states, 2 runs (14 atoms, 144 k-points, 700-point k-mesh for the density of states): 34 to 36 s each on 16 vCPUs (AMD EPYC).", "Of these, the runs added for the analysis of the shells (methods run: r²SCAN) used 9.1 vCPU-minutes.", "Of these, the runs added for the analysis of the Fermi level (methods run: r²SCAN) used 9.6 vCPU-minutes.", "A calculation may also rest on runs that weren't added for it."]}}